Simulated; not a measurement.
{"material": "I4/mcm Mo₅Si₃(110) on Pm-3m RuAl(110)", "family": "joints between two conductors", "design": {"substrate": "RuAl", "film": "Mo5Si3", "fit": 1}, "method": "One abrupt interface between two stoichiometric slabs in vacuum, at 0 K, with the film strained to the substrate. Indices are on the axes of each space group's standard setting. Each crystal was relaxed beforehand in r²SCAN+rVV10 in VASP. The learned potential PET-MAD ranked its faces and endings, and with D3 chose the arrangement, and but for magnetic metals and some other magnets set the film's thinning and inner displacements and each slab's far face, which DFT holds as they are. r²SCAN+rVV10 in our DFT code (PAW, 480 eV, dipole correction) relaxed up to 6 Å on each side of the interface, and the same atoms of each slab alone, for up to three pairs of endings. The values are those of the pair with the highest work of separation less the cost of its two cuts, which is the potential's less what the bare slabs gain in DFT.", "check_against_measurements": {"summary": "The works were compared with published values for 30 pairs. The 6 pairs of solid elements, whose values rest on estimated surface energies, were 0.27 J/m² off (root mean square), but the 24 of a metal on a carbide, nitride or boride, mostly measured as liquid drops and then raised by 28% (the median by which the solid metals' calculated surface energies exceed their liquids' measured surface tensions), were 1.3 J/m² too high on average, and their differences hardly beat predicting none (1.15 against 1.26 J/m²). The work functions of 41 faces, nearly all of elements, were 0.31 eV off, and 0.11 eV too low on average. Works between other compounds, and the distance, are unchecked. About a fifth of the library was added after this comparison: most of its magnets, ordered alloys and semimetals, every crystal of over 24 atoms, and those with Pr, Nd or a noble gas.", "properties": {"work of separation": {"bar": "missed, with an error in a change of 1.18 J/m², against a bar of 0.45 and 1.44 for predicting no change", "least_change_taken_as_resolved": "1.45 J/m²"}, "contact potential": {"bar": "missed, with an error in a change of 0.41 eV, against a bar of 0.30 and 0.82 for predicting no change", "least_change_taken_as_resolved": "0.45 eV"}}}, "warnings": ["Nothing tests how far the two crystals would react in time, or whether this interface could be grown. Other faces, endings or oxygen contents can give very different values."], "substrate": {"formula": "RuAl", "space_group": "Pm-3m", "lattice_lengths_A": [2.979, 2.979, 2.979], "face": "(110)", "cells_in_the_ending": 1, "outer_planes_before_relaxing": "RuAl, RuAl at 2.1 Å", "on_the_relaxed_bare_face": "each element's outermost atom lies at a depth of 0.0 Å for Ru and 0.0 Å for Al", "bare_work_function_eV": 4.83}, "film": {"formula": "Mo5Si3", "space_group": "I4/mcm", "lattice_lengths_A": [9.634, 9.634, 4.892], "face": "(110)", "cells_in_the_ending": 1, "outer_planes_before_relaxing": "Mo₂Si, Mo₂ at 1.0 Å, Mo₂Si₂ at 2.4 Å", "on_the_relaxed_bare_face": "each element's outermost atom lies at a depth of 0.0 Å for Si and 0.2 Å for Mo", "note": "The lattice lengths are the unstrained crystal's, and the bare levels the strained film's.", "bare_work_function_eV": 4.55}, "fit": "3 cells of Mo₅Si₃(110) on 8 of RuAl(110), with [1-1-1] along [1-12], in 100.4 Å² and 192 atoms; the film is strained by +1.0% and −0.6% in the plane and −0.1% along its normal", "values": {"work_of_separation_J_per_m2": 4.61, "shortest_distance_across_A": 2.41, "contact_potential_eV": -0.28}, "standard_errors": {}, "definitions": {"work_of_separation_J_per_m2": "The energy to part the interface into two relaxed slabs, with the film still strained.", "shortest_distance_across_A": "The shortest distance between an atom of the substrate and one of the film.", "contact_potential_eV": "The film's work function less the substrate's, on the bare faces that join."}, "search": ["the learned potential PET-MAD, with D3's dispersion, relaxed 30 placings of 3 pairs of endings, and has a work of separation of 4.72 J/m² for this one", "RuAl ends, before relaxing and in one cell of its face, in RuAl, RuAl at 2.1 Å", "Mo₅Si₃ ends, before relaxing and in one cell of its face, in Mo₂Si, Mo₂ at 1.0 Å, Mo₂Si₂ at 2.4 Å"], "other_endings": ["in the same DFT with Mo₅Si₃ ending in Si₂, Mo₂Si at 1.0 Å, Mo₂ at 2.0 Å, which ranks 0.63 J/m² behind: contact potential +0.06 eV and work of separation 3.99 J/m², with a bare work function of 4.89 eV for Mo₅Si₃ and Si–Ru nearest across (its joined cell's furthest atom, of Ru, moved 0.64 Å)", "in the same DFT with Mo₅Si₃ ending in Si, Mo₂Si at 1.0 Å, Mo₂ at 2.0 Å (the cut goes through a plane of Si₂, and leaves it partly filled, with Si), which ranks 0.71 J/m² behind: contact potential +0.07 eV and work of separation 4.01 J/m², with a bare work function of 4.90 eV for Mo₅Si₃ and Si–Ru nearest across (its joined cell's furthest atom, of Ru, moved 0.47 Å)"], "bonding": "shortest distance across 2.41 Å (Si–Ru, the film's atom first); contacts within 1.17 times their covalent radii and 0.7 Å of both atoms' shortest: Si–Ru 4.0 per nm² at 2.41–2.42 Å, Mo–Ru 13.9 per nm² at 2.46–3.24 Å, Si–Al 2.0 per nm² at 2.54 Å, Mo–Al 17.9 per nm² at 2.62–3.21 Å", "structure": {"cell_A": [[5.957, 4.212, 0.0], [-5.957, 12.637, 0.0], [0.0, 0.0, 38.4]], "symbols": "Ru Al Ru Al Ru Al Ru Al Ru Al Ru Al Ru Al Ru Al Ru Al Ru Al Ru Al Ru Al Ru Al Ru Al Ru Al Ru Al Ru Al Ru Al Ru Al Ru Al Ru Al Ru Al Ru Al Ru Al Ru Al Ru Al Ru Al Ru Al Ru Al Ru Al Ru Al Ru Al Ru Al Ru Al Ru Al Ru Al Ru Al Ru Al Ru Al Ru Al Ru Al Ru Al Ru Al Ru Al Ru Al Ru Al Ru Al Ru Al Si Si Mo Mo Si Mo Mo Mo Mo Si Si Mo Mo Si Mo Mo Si Si Mo Mo Si Mo Mo Mo Mo Si Si Mo Mo Si Mo Mo Si Si Mo Mo Si Mo Mo Mo Mo Si Si Mo Mo Si Mo Mo Si Si Mo Mo Si Mo Mo Mo Mo Si Si Mo Mo Si Mo Mo Si Si Mo Mo Si Mo Mo Mo Mo Si Si Mo Mo Si Mo Mo Si Si Mo Mo Si Mo Mo Mo Mo Si Si Mo Mo Si Mo Mo", "substrate_atoms": 96, "positions_from_the_learned_potential_A": [[-2.98, 10.53, 6.74], [-1.49, 8.42, 6.78], [-2.98, 8.42, 8.85], [-1.49, 10.53, 8.81], [-2.98, 10.53, 10.92], [-1.49, 8.42, 10.93], [-2.97, 8.42, 13.04], [-1.49, 10.53, 13.03], [-2.95, 10.52, 15.17], [-1.45, 8.43, 15.15], [-2.95, 8.36, 17.31], [-1.49, 10.53, 17.41], [-2.98, 14.74, 6.74], [-1.49, 12.63, 6.78], [-2.98, 12.63, 8.85], [-1.49, 14.74, 8.81], [-2.98, 14.74, 10.92], [-1.49, 12.64, 10.93], [-2.98, 12.62, 13.03], [-1.5, 14.73, 13.0], [2.95, 2.09, 15.09], [-1.53, 12.63, 15.15], [-3.04, 12.6, 17.51], [-1.54, 14.77, 17.02], [0.0, 2.1, 6.74], [-4.46, 12.63, 6.78], [0.0, 16.85, 8.85], [1.49, 2.1, 8.81], [0.0, 2.1, 10.92], [-4.47, 12.64, 10.93], [-5.95, 12.63, 13.02], [1.47, 2.1, 13.01], [-0.04, 2.11, 15.12], [-4.46, 12.63, 15.13], [-0.01, 0.05, 17.37], [1.39, 2.12, 17.07], [0.0, 6.32, 6.74], [1.49, 4.21, 6.78], [0.0, 4.21, 8.85], [1.49, 6.31, 8.81], [0.0, 6.32, 10.92], [1.49, 4.21, 10.93], [-0.01, 4.22, 13.01], [1.51, 6.32, 13.01], [0.03, 6.34, 15.09], [1.49, 4.21, 15.03], [0.03, 4.24, 17.22], [1.58, 6.3, 17.07], [0.0, 10.53, 6.74], [1.49, 8.42, 6.78], [0.0, 8.42, 8.85], [1.49, 10.53, 8.81], [0.0, 10.53, 10.92], [1.49, 8.42, 10.93], [0.0, 8.44, 13.03], [1.47, 10.54, 13.03], [-0.03, 10.55, 15.17], [1.48, 8.43, 15.13], [0.05, 8.46, 17.5], [1.57, 10.45, 17.07], [0.0, 14.74, 6.74], [1.49, 12.63, 6.78], [0.0, 12.63, 8.85], [-4.47, 10.53, 8.81], [0.0, 14.74, 10.92], [1.49, 12.64, 10.93], [-0.0, 12.64, 13.04], [-4.45, 10.52, 13.02], [-0.01, 14.77, 15.08], [1.49, 12.64, 15.13], [-0.03, 12.7, 17.3], [-4.55, 10.61, 17.07], [2.98, 6.32, 6.74], [4.47, 4.21, 6.78], [2.98, 4.21, 8.85], [4.47, 6.31, 8.81], [2.98, 6.32, 10.92], [4.47, 4.21, 10.93], [2.99, 4.21, 13.01], [4.47, 6.32, 13.0], [3.02, 6.32, 15.13], [4.48, 4.22, 15.11], [2.95, 4.18, 17.22], [4.47, 6.32, 17.37], [-2.98, 6.32, 6.74], [-1.49, 4.21, 6.78], [2.98, 8.42, 8.85], [-1.49, 6.31, 8.81], [-2.98, 6.32, 10.92], [-1.49, 4.21, 10.93], [2.98, 8.43, 13.02], [-1.48, 6.33, 13.0], [-2.97, 6.29, 15.09], [-1.5, 4.21, 15.11], [2.98, 8.37, 17.37], [-1.44, 6.29, 17.02], [-3.47, 11.95, 31.66], [-1.49, 10.53, 31.66], [-1.69, 8.13, 30.64], [2.7, 10.13, 30.63], [1.49, 12.64, 30.65], [0.11, 10.69, 29.65], [-3.09, 10.38, 29.65], [-3.48, 7.73, 28.27], [-1.49, 6.32, 28.27], [-1.14, 8.92, 28.28], [2.13, 9.34, 28.28], [-3.07, 10.41, 26.92], [0.09, 10.66, 26.92], [1.49, 12.64, 26.01], [2.68, 10.12, 25.88], [-1.69, 8.15, 25.89], [-1.49, 10.54, 24.88], [-3.48, 11.94, 24.88], [-3.68, 9.55, 23.91], [0.7, 11.52, 23.91], [-2.5, 7.02, 23.81], [2.07, 9.25, 22.84], [-1.1, 8.98, 22.85], [-1.52, 6.29, 21.54], [-3.48, 7.72, 21.54], [-3.11, 10.37, 21.59], [0.13, 10.71, 21.58], [-1.14, 9.05, 20.1], [1.94, 9.22, 20.0], [-2.54, 6.97, 19.22], [0.7, 11.47, 19.31], [-3.67, 9.62, 19.31], [4.47, 6.33, 31.66], [0.5, 0.71, 31.66], [0.29, 15.15, 30.64], [-1.27, 12.94, 30.63], [3.48, 2.81, 30.65], [-3.86, 13.5, 29.65], [4.86, 4.76, 29.65], [-1.49, 14.75, 28.27], [0.5, 13.34, 28.27], [-5.11, 11.73, 28.28], [-1.84, 12.15, 28.28], [4.87, 4.79, 26.92], [-3.88, 13.47, 26.92], [3.47, 2.81, 26.01], [-1.29, 12.92, 25.88], [0.29, 15.17, 25.89], [0.49, 0.71, 24.88], [4.46, 6.32, 24.88], [4.27, 3.93, 23.89], [-3.26, 14.34, 23.89], [-0.49, 14.06, 23.81], [-1.88, 12.09, 22.85], [-5.04, 11.82, 22.84], [0.5, 13.35, 21.54], [-1.46, 14.78, 21.54], [4.84, 4.78, 21.52], [-3.82, 13.55, 21.53], [-4.92, 11.86, 19.99], [-1.84, 12.03, 20.11], [-0.44, 14.1, 19.22], [-3.2, 14.39, 19.27], [4.37, 3.95, 19.25], [0.5, 9.14, 31.66], [2.48, 7.73, 31.66], [2.28, 5.32, 30.64], [0.71, 3.11, 30.63], [-0.49, 5.62, 30.65], [4.08, 7.88, 29.65], [0.88, 7.57, 29.65], [0.49, 4.92, 28.27], [2.48, 3.51, 28.27], [2.83, 6.11, 28.28], [0.15, 2.32, 28.28], [0.9, 7.6, 26.92], [4.06, 7.85, 26.92], [-0.5, 5.62, 26.01], [0.7, 3.09, 25.88], [2.28, 5.34, 25.89], [2.48, 7.73, 24.88], [0.49, 9.13, 24.88], [0.28, 6.73, 23.89], [-1.29, 4.5, 23.89], [1.48, 4.22, 23.79], [0.11, 2.25, 22.83], [2.87, 6.18, 22.83], [2.49, 3.54, 21.5], [0.48, 4.89, 21.5], [0.84, 7.51, 21.53], [4.1, 7.87, 21.52], [2.87, 6.23, 19.95], [0.11, 2.2, 19.95], [1.49, 4.21, 19.13], [-1.38, 4.48, 19.25], [0.23, 6.68, 19.27]], "relaxed_positions_A": [[-2.98, 10.53, 6.74], [-1.49, 8.42, 6.78], [-2.98, 8.42, 8.85], [-1.49, 10.53, 8.81], [-2.98, 10.53, 10.92], [-1.49, 8.42, 10.93], [-2.98, 8.42, 13.05], [-1.49, 10.53, 13.03], [-2.93, 10.51, 15.18], [-1.45, 8.42, 15.16], [-2.93, 8.37, 17.34], [-1.49, 10.53, 17.46], [-2.98, 14.74, 6.74], [-1.49, 12.63, 6.78], [-2.98, 12.63, 8.85], [-1.49, 14.74, 8.81], [-2.98, 14.74, 10.92], [-1.49, 12.64, 10.93], [-2.99, 12.63, 13.04], [-1.5, 14.73, 13.01], [2.96, 2.1, 15.11], [-1.53, 12.64, 15.16], [-3.02, 12.61, 17.53], [-1.53, 14.77, 17.06], [0.0, 2.1, 6.74], [-4.46, 12.63, 6.78], [0.0, 16.85, 8.85], [1.49, 2.1, 8.81], [0.0, 2.1, 10.92], [-4.47, 12.64, 10.93], [-5.95, 12.63, 13.03], [1.47, 2.1, 13.03], [-0.04, 2.1, 15.15], [-4.45, 12.63, 15.15], [0.0, 0.05, 17.4], [1.41, 2.11, 17.1], [0.0, 6.32, 6.74], [1.49, 4.21, 6.78], [0.0, 4.21, 8.85], [1.49, 6.31, 8.81], [0.0, 6.32, 10.92], [1.49, 4.21, 10.93], [-0.01, 4.22, 13.02], [1.51, 6.32, 13.03], [0.02, 6.33, 15.11], [1.49, 4.21, 15.05], [0.03, 4.25, 17.24], [1.57, 6.31, 17.09], [0.0, 10.53, 6.74], [1.49, 8.42, 6.78], [0.0, 8.42, 8.85], [1.49, 10.53, 8.81], [0.0, 10.53, 10.92], [1.49, 8.42, 10.93], [0.01, 8.43, 13.04], [1.47, 10.54, 13.04], [-0.05, 10.55, 15.18], [1.48, 8.43, 15.15], [0.04, 8.45, 17.52], [1.56, 10.45, 17.08], [0.0, 14.74, 6.74], [1.49, 12.63, 6.78], [0.0, 12.63, 8.85], [-4.47, 10.53, 8.81], [0.0, 14.74, 10.92], [1.49, 12.64, 10.93], [-0.0, 12.64, 13.05], [-4.44, 10.52, 13.04], [-0.0, 14.76, 15.1], [1.49, 12.64, 15.16], [-0.05, 12.69, 17.34], [-4.54, 10.61, 17.07], [2.98, 6.32, 6.74], [4.47, 4.21, 6.78], [2.98, 4.21, 8.85], [4.47, 6.31, 8.81], [2.98, 6.32, 10.92], [4.47, 4.21, 10.93], [2.99, 4.21, 13.02], [4.47, 6.32, 13.02], [3.02, 6.32, 15.15], [4.48, 4.21, 15.12], [2.95, 4.18, 17.24], [4.47, 6.32, 17.39], [-2.98, 6.32, 6.74], [-1.49, 4.21, 6.78], [2.98, 8.42, 8.85], [-1.49, 6.31, 8.81], [-2.98, 6.32, 10.92], [-1.49, 4.21, 10.93], [2.97, 8.43, 13.03], [-1.47, 6.33, 13.01], [-2.97, 6.3, 15.1], [-1.5, 4.21, 15.12], [2.98, 8.37, 17.4], [-1.45, 6.29, 17.06], [-3.47, 11.94, 31.71], [-1.48, 10.53, 31.71], [-1.69, 8.13, 30.69], [2.71, 10.13, 30.69], [1.5, 12.64, 30.7], [0.12, 10.69, 29.71], [-3.08, 10.38, 29.71], [-3.47, 7.73, 28.32], [-1.48, 6.32, 28.32], [-1.14, 8.92, 28.33], [2.14, 9.34, 28.33], [-3.06, 10.41, 26.97], [0.09, 10.66, 26.97], [1.49, 12.64, 26.06], [2.69, 10.11, 25.94], [-1.69, 8.14, 25.94], [-1.49, 10.53, 24.93], [-3.47, 11.94, 24.94], [-3.67, 9.55, 23.95], [0.7, 11.52, 23.95], [-2.49, 7.01, 23.84], [2.07, 9.24, 22.87], [-1.1, 8.98, 22.88], [-1.51, 6.31, 21.57], [-3.47, 7.72, 21.57], [-3.12, 10.34, 21.63], [0.14, 10.73, 21.63], [-1.13, 9.1, 20.12], [1.91, 9.19, 20.06], [-2.55, 6.95, 19.25], [0.73, 11.48, 19.34], [-3.7, 9.59, 19.34], [4.48, 6.33, 31.71], [0.5, 0.7, 31.71], [0.3, 15.15, 30.69], [-1.27, 12.94, 30.69], [3.48, 2.81, 30.7], [-3.85, 13.5, 29.71], [4.86, 4.76, 29.71], [-1.49, 14.75, 28.32], [0.5, 13.34, 28.32], [-5.11, 11.72, 28.33], [-1.83, 12.15, 28.33], [4.88, 4.79, 26.97], [-3.88, 13.47, 26.97], [3.48, 2.81, 26.06], [-1.29, 12.92, 25.94], [0.3, 15.16, 25.94], [0.5, 0.71, 24.93], [4.47, 6.32, 24.94], [4.28, 3.94, 23.94], [-3.27, 14.34, 23.92], [-0.48, 14.06, 23.84], [-1.88, 12.09, 22.88], [-5.04, 11.83, 22.87], [0.5, 13.35, 21.56], [-1.47, 14.76, 21.57], [4.84, 4.74, 21.58], [-3.81, 13.57, 21.56], [-4.89, 11.88, 20.06], [-1.84, 11.96, 20.12], [-0.42, 14.12, 19.25], [-3.19, 14.42, 19.31], [4.36, 3.96, 19.28], [0.5, 9.14, 31.71], [2.49, 7.72, 31.71], [2.28, 5.32, 30.69], [0.72, 3.11, 30.69], [-0.49, 5.62, 30.7], [4.09, 7.88, 29.71], [0.89, 7.57, 29.71], [0.5, 4.92, 28.32], [2.49, 3.51, 28.32], [2.84, 6.11, 28.33], [0.15, 2.32, 28.33], [0.91, 7.6, 26.97], [4.06, 7.85, 26.97], [-0.49, 5.62, 26.06], [0.7, 3.09, 25.94], [2.28, 5.34, 25.94], [2.48, 7.73, 24.93], [0.5, 9.13, 24.94], [0.3, 6.73, 23.92], [-1.3, 4.49, 23.94], [1.49, 4.22, 23.83], [0.12, 2.25, 22.86], [2.86, 6.18, 22.86], [2.5, 3.55, 21.54], [0.49, 4.88, 21.54], [0.83, 7.5, 21.56], [4.1, 7.9, 21.58], [2.89, 6.27, 20.02], [0.1, 2.16, 20.02], [1.49, 4.21, 19.17], [-1.38, 4.47, 19.28], [0.22, 6.65, 19.31]], "largest_force_eV_per_A": 0.038}, "run_times": ["structure search with the learned potential PET-MAD and D3 (192 atoms): 210 s on 16 vCPUs (Intel Xeon).", "r²SCAN+rVV10 relaxation of a slab in our DFT code, 7 runs (96 to 192 atoms): 54 to 1,268 s each on 16 vCPUs (AMD EPYC, Intel Xeon).", "r²SCAN+rVV10 single point of a slab in our DFT code, 7 runs (96 to 192 atoms): 43 to 453 s each on 16 vCPUs (AMD EPYC)."]}